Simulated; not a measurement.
{"property": "how strain changes a hop's barrier", "host": "wurtzite ZnO", "formula": "ZnO", "defect": "an interstitial Pt", "symbol": "Pt_i", "method": "Plane-wave PAW DFT, in a supercell of 140 sites with one k-point away from Γ, Gaussian smearing of 0.01 eV and no symmetry, at 0 K and without vibrations, dispersion or spin–orbit coupling. The starts are the lowest form and the highest saddle of the lowest path for long-range travel that a search with elastic bands had found in r²SCAN, without strain and with an older build. r²SCAN relaxed the atoms to 0.005 eV/Å without strain, and to 0.01 at each strain of the series. The saddle, to twice those forces, came from a minimum-mode search that tested its curvature and order once but not its ends, and was mostly followed by relaxations across that mode and our own Newton steps along it. HSE06 and PBEsol each moved the atoms again, without strain. Each method has its own lattice and elastic constants, and its cutoff's middle is 570 eV in r²SCAN, 510 eV in HSE06 and 510 eV in PBEsol. Each relaxed cell was searched for lower electronic states. A strained one starts from the unstrained structure and magnetic order, so another form may come lower under strain. Dipoles come from the stress less the perfect supercell's, averaged over the defect's own symmetry.", "known_error": "This kind missed its check against measurements. The main methods missed five measured migration volumes, all small, by 93% of their mean size on average. Only one was in a host with a gap, germanium, where r²SCAN has the right sign but over twice the size. No saddle's anisotropy was checked. A migration volume can depend on the supercell's size, mostly in oxides and Ge. In r²SCAN a larger supercell changed 13 of 77 migration volumes by over 10% and 0.5 Å³, with a median of 19% among those. Ten of them were among the 32 in oxides, and two among the five in Ge.", "definitions": "Strain and stress are positive in tension. The conventional cell's a lies along x and its b in the plane of x and y, and tensors are listed as xx, yy, zz, yz, xz and xy. The elastic dipole is minus the formation energy's slope in the strain, with the atoms' chemical potentials fixed. The relaxation volume is that energy's slope in the pressure, where 1 Å³ is 6.24 meV/GPa. It's the crystal's change of volume at a fixed number of sites. An atom's listed neighbours are only its nearest, and may leave out bonds that are over about a tenth longer. The barrier is the saddle's energy over the lowest form's, which needn't lie beside it, and leaves out the defect's formation. The migration dipole is the saddle's less the mean over the lowest form's orientations, and a positive migration volume means that pressure raises the barrier. Under biaxial strain the crystal is a film on the named plane with a free face, and under uniaxial stress a bar along the named direction with free sides, both by linear elasticity. Slopes are for the printed orientation under each equivalent plane or direction. The series takes at each sign the one that lowers the energy most, as if the defect could turn, and does so for the form and the saddle separately, so it gives the easiest copy of this hop, which needn't be enough for long-range travel. The barrier's slopes hold only while a strain splits the lowest form's orientations by less than kT.", "notes": ["Another saddle on the path lay within 0.15 eV of this one, and could become the highest under strain.", "Another form lay within 0.15 eV of the lowest, and could fall below it under strain.", "Another path's top lay within 0.15 eV of this saddle, and could come lower under strain.", "This charge needn't be the stable one at a given Fermi level.", "Without strain, one such path runs only within one plane, or any equivalent one, and the search found none as low that spreads further."], "host_crystal": {"space_group": "P6_3mc", "a_b_c_Å": {"r²SCAN": [3.236, 3.236, 5.211], "HSE06": [3.249, 3.249, 5.221], "PBEsol": [3.23, 3.23, 5.213]}, "volume_per_atom_Å3": {"r²SCAN": 11.81, "HSE06": 11.94, "PBEsol": 11.77}, "bulk_modulus_GPa": {"r²SCAN": 150, "HSE06": 145, "PBEsol": 145}, "elastic_constants_in_r²SCAN_GPa": {"C11": 210, "C12": 130, "C13": 113, "C33": 222, "C44": 38, "C66": 40}, "band_gap_eV": {"r²SCAN": 1.26, "HSE06": 2.52, "PBEsol": 0.72}, "gap_under_pressure_meV_per_GPa": {"r²SCAN": 10.3, "HSE06": 16.1, "PBEsol": 9.9}}, "lowest_form": {"charge": 0, "net_spin_μB": 0, "structure_in_r²SCAN": {"point_group_within_0.1_Å": "m", "in_words": "One Pt lies between the sites, with 2 O at 2.03 Å, 1 Zn at 2.32 Å and 4 Zn at 2.57 to 2.62 Å. One Zn lies between the sites, with 2 O at 1.86 to 1.88 Å, 1 Pt at 2.32 Å and 1 Zn at 2.64 Å. A site of Zn, which in the perfect crystal has 4 neighbours at a mean 1.97 Å, is empty, with 4 O at 2.31 to 2.49 Å from its middle. The host's other largest moves are O by 0.52 Å, O by 0.49 Å, O by 0.37 Å and O by 0.37 Å.", "nearest_atoms_Å": ["Zn 0.79 0.47 0.59", "Pt -0.89 -0.53 -0.65", "O 2.03 1.19 -0.59", "O 0.24 0.14 2.36", "O 0.07 -2.31 -0.74", "O -1.93 1.22 -0.72", "Zn -3.30 -0.02 0.11", "Zn -1.68 -2.88 0.10", "Zn -1.51 1.00 -2.69", "Zn 0.10 -1.81 -2.70", "Zn 1.92 1.11 2.90"]}, "Bader_charges_and_volumes_in_r²SCAN": "Pt -0.09 e and 20.2 Å³; Zn +1.07 e and 11.8 Å³; the perfect host's O -1.29 e and 13.1 Å³; the perfect host's Zn +1.29 e and 10.5 Å³", "elastic_dipole_eV": {"r²SCAN": [19.6, 15.8, 19.1, 0.0, 0.0, 3.3], "HSE06": [19.8, 15.9, 19.2, 0.1, 0.1, 3.4], "PBEsol": [18.6, 15.0, 18.2, 0.0, 0.1, 3.2]}, "relaxation_volume_Å3": {"r²SCAN": 19.4, "HSE06": 20.2, "PBEsol": 19.0}}, "saddle": {"charge": 0, "net_spin_μB": 0, "structure_in_r²SCAN": {"point_group_within_0.1_Å": "1", "in_words": "One Pt lies between the sites, with 1 O at 1.93 Å, 2 Zn at 2.37 to 2.40 Å and 1 Zn at 2.59 Å. One O lies between the sites, with 2 Zn at 1.90 to 1.99 Å, 1 Pt at 1.93 Å and 1 Zn at 2.26 Å. A site of O, which in the perfect crystal has 4 neighbours at a mean 1.97 Å, is empty, with 1 Zn at 2.24 Å and 3 Zn at 2.44 to 2.69 Å from its middle. The host's other largest moves are Zn by 0.73 Å, Zn by 0.59 Å and Zn by 0.47 Å.", "nearest_atoms_Å": ["O -0.71 0.21 0.67", "Pt 0.79 -0.02 -0.52", "Zn -1.91 -1.26 0.57", "Zn -0.10 2.10 0.67", "Zn -0.14 -0.14 2.83", "Zn 2.04 -1.57 0.77", "Zn -0.15 -0.19 -2.72"]}, "Bader_charges_and_volumes_in_r²SCAN": "Pt -0.16 e and 21.7 Å³; O -1.09 e and 11.2 Å³", "elastic_dipole_eV": {"r²SCAN": [17.7, 20.5, 16.1, 0.5, 0.2, -0.9], "HSE06": [18.2, 20.7, 16.2, 0.3, 0.0, -1.2], "PBEsol": [17.2, 19.1, 15.6, 0.6, 0.6, -1.2]}, "relaxation_volume_Å3": {"r²SCAN": 19.3, "HSE06": 20.2, "PBEsol": 19.0}}, "hop": {"largest_moves_between_its_ends": "Pt by (-0.8, -0.7, -1.2) Å, Zn by (-0.6, 0.4, -0.8) Å and O by (0.4, -0.3, 0.7) Å", "barrier_eV": {"r²SCAN": 1.3, "HSE06": 1.38, "PBEsol": 1.3}, "migration_dipole_eV": {"r²SCAN": [0.0, 2.8, -3.0, 0.5, 0.2, -0.9], "HSE06": [0.3, 2.8, -3.0, 0.3, 0.0, -1.2], "PBEsol": [0.4, 2.3, -2.6, 0.6, 0.6, -1.2]}, "migration_volume_Å3": {"r²SCAN": -0.1, "HSE06": -0.1, "PBEsol": 0.0}, "slopes_of_the_barrier": {"meV_per_%_of_biaxial_strain": {"(0 0 1)": {"r²SCAN": -58, "HSE06": -61, "PBEsol": -53}}, "meV_per_%_of_strain_under_uniaxial_stress": {"[1 0 0]": {"r²SCAN": 6, "HSE06": 1, "PBEsol": 1}, "[1 1 0]": {"r²SCAN": -14, "HSE06": -12, "PBEsol": -6}, "[0 1 0]": {"r²SCAN": -37, "HSE06": -41, "PBEsol": -37}}}, "classical_rates_with_an_assumed_prefactor_of_1e13_per_s": {"at_400_°C": {"log10_of_hops_per_s": {"r²SCAN": 3.3, "HSE06": 2.6, "PBEsol": 3.3}, "factor_at_1_GPa_of_pressure": {"r²SCAN": 1.0, "HSE06": 1.0, "PBEsol": 1.0}, "range_of_the_methods_in_decades": 0.7}}}, "agreement_of_the_methods": "Each of the defect's volumes and slopes has 3 methods. Of the 5 that aren't close to zero, they agree on every sign, and their range is a median 10% of the largest size.", "series_in_r²SCAN": {"hydrostatic_pressure": {"volume_change_%": [-1.5, 0.0, 1.5], "pressure_GPa": [2.33, 0.0, -2.17], "lowest_form": {"change_in_formation_energy_meV": [277, 0, -268], "mean_distance_from_Pt_to_its_2_nearest_O_Å": [2.026, 2.03, 2.033]}, "saddle": {"change_in_formation_energy_meV": [273, 0, -268], "mean_distance_from_Pt_to_its_1_nearest_O_Å": [1.927, 1.928, 1.929]}, "barrier_eV": [1.294, 1.298, 1.298]}, "biaxial_strain_on_(0 0 1)": {"strain_%": [-2.0, -1.0, 0.0, 1.0, 2.0], "stress_GPa": [-4.6, -2.27, 0.0, 2.19, 4.27], "volume_change_per_unit_strain": 0.98, "lowest_form": {"change_in_formation_energy_meV": [312, 159, 0, -163, -329], "mean_distance_from_Pt_to_its_2_nearest_O_Å": [2.02, 2.024, 2.03, 2.035, 2.04]}, "saddle": {"change_in_formation_energy_meV": [414, 213, 0, -224, -457], "mean_distance_from_Pt_to_its_1_nearest_O_Å": [1.923, 1.925, 1.928, 1.931, 1.935]}, "barrier_eV": [1.399, 1.352, 1.298, 1.237, 1.169]}, "uniaxial_stress_along_[1 0 0]_unless_another_is_named": {"strain_%": [-1.0, 0.0, 1.0], "stress_GPa": [-1.21, 0.0, 1.18], "volume_change_per_unit_strain": 0.26, "lowest_form": {"direction": ["[0 1 0]", null, "[1 0 0]"], "change_in_formation_energy_meV": [-14, 0, -72], "mean_distance_from_Pt_to_its_2_nearest_O_Å": [2.027, 2.03, 2.03]}, "saddle": {"direction": ["[1 0 0]", null, "[0 1 0]"], "change_in_formation_energy_meV": [34, 0, -82], "mean_distance_from_Pt_to_its_1_nearest_O_Å": [1.927, 1.928, 1.927]}, "barrier_eV": [1.347, 1.298, 1.288]}}, "run_times": ["r²SCAN relaxation and search for lower states of the perfect supercell, in the DFT code (140 atoms): 112 s on 8 vCPUs (AMD EPYC).", "r²SCAN relaxation and search for lower states, in the DFT code (141 atoms): 447 s on 8 vCPUs (Intel Xeon).", "r²SCAN relaxations and searches for lower states under strain of the perfect supercell, in the DFT code, 4 runs (140 atoms): 156 to 310 s each on 8 vCPUs (AMD EPYC).", "r²SCAN relaxations and searches for lower states under strain, in the DFT code (141 atoms): 1,991 s on 8 vCPUs (AMD EPYC 9755).", "r²SCAN saddle search and search for lower states, in the DFT code (141 atoms): 1,135 s on 8 vCPUs (Intel Xeon).", "r²SCAN saddle searches and searches for lower states under strain, in the DFT code (141 atoms): 2,735 s on 8 vCPUs (Intel Xeon).", "HSE06 relaxation and search for lower states of the perfect supercell, in the DFT code (140 atoms): 24 s on one H200.", "HSE06 relaxation and search for lower states, in the DFT code (141 atoms): 28 s on one H100.", "HSE06 saddle search and search for lower states, in the DFT code (141 atoms): 28 s on one H100.", "PBEsol relaxation and search for lower states of the perfect supercell, in the DFT code (140 atoms): 54 s on 8 vCPUs (AMD EPYC).", "PBEsol relaxation and search for lower states, in the DFT code (141 atoms): 121 s on 8 vCPUs (AMD EPYC 9755).", "PBEsol saddle search and search for lower states, in the DFT code (141 atoms): 246 s on 8 vCPUs (AMD EPYC 9755)."]}